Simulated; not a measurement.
{"formula": "C4H6ClLiN2", "space_group": "Pca2_1", "property": "spin–orbit splittings at the band edges", "method": {"name": "r²SCAN with spin–orbit coupling", "program": "dft", "known_error": "In our tests on 11 semiconductors with no atom heavier than tellurium, r²SCAN's split-off energies were typically 5% under the measured ones (in Carrier and Wei, arXiv:cond-mat/0403409), while its gaps are usually too narrow, and its spin splittings have had only one test against measurement (Sakano et al., arXiv:1205.3005)."}, "notes": ["The bands, and so the gap, were made self-consistent with spin–orbit coupling, with no atom moved.", "Coordinates of k are in the reciprocal axes of the conventional cell.", "The remaining notes are on the crystal's structure and ground state.", "The gap in r²SCAN+rVV10 is typically 20 to 30% too narrow, by our tests."], "structure": {"cell": {"a": 7.314, "b": 12.558, "c": 7.405}, "sites": [["Li", "4a", 0.0927, 0.2463, 0], ["C", "4a", 0.0432, 0.8801, 0.0411], ["C", "4a", 0.0481, 0.9942, 0.0242], ["C", "4a", 0.0826, 0.5476, 0.0289], ["C", "4a", 0.2288, 0.6219, -0.0008], ["N", "4a", 0.0535, 0.0856, 1.0103], ["N", "4a", 0.1517, 0.6804, 0.4777], ["H", "4a", -0.0303, 0.5884, 0.097], ["H", "4a", 0.0009, 0.8435, 0.9137], ["H", "4a", 0.0552, 0.1436, 0.6446], ["H", "4a", 0.0343, 0.5173, 0.8995], ["H", "4a", 0.1321, 0.4806, 0.1101], ["H", "4a", 0.1786, 0.8507, 0.0776], ["Cl", "4a", 0.22, 0.3035, 0.2688]], "relaxed_in": "r²SCAN+rVV10", "starting_structure": "a measured one from the Crystallography Open Database"}, "values": {"r²SCAN_gap_without_the_coupling_eV": 5.14, "r²SCAN_gap_with_the_coupling_eV": 5.14, "valence_top_at": "zone-boundary point k = (0, 0.5, 0)", "conduction_bottom_at": "zone-boundary point k = (0, 0.5, 0)", "valence_spin_splitting_meV": 0, "valence_spin_splitting_coefficient_α_eV_Å": "under 0.05", "conduction_spin_splitting_meV": 0, "conduction_spin_splitting_coefficient_α_eV_Å": "under 0.05"}, "ground_state": {"method": "r²SCAN+rVV10", "program": "dft", "energy_above_hull_meV_per_atom": 210, "magnetic_order": "none"}, "notes_on_the_results": {"notes": ["Without the coupling, neither edge is a threefold level that lies clear of the other bands, so no split-off energy is given.", "Spins at the valence edge: the band's two branches lie within 1 meV of each other. Near the zone-boundary point k = (0, 0.5, 0) they have no splitting that is linear in k, or one with a coefficient under 0.05 eV Å.", "Spins at the conduction edge: the band's two branches lie within 1 meV of each other. Near the zone-boundary point k = (0, 0.5, 0) they have no splitting that is linear in k, or one with a coefficient under 0.05 eV Å.", "The remaining notes are on the crystal's structure and ground state.", "Its volume ends 8% smaller than in the measured structure from which it began. The calculation leaves out thermal and zero-point expansion."]}, "run_times": {"this_property": ["r²SCAN single point (56 atoms, 18 k-points): 32 s on 4 vCPUs (AMD EPYC).", "r²SCAN single point (56 atoms, 75 k-points): 20 s on 16 vCPUs (AMD EPYC).", "r²SCAN single point with band energies, 2 runs (56 atoms, 18 k-points): 19 s (bands at 4 k-points) and 36 s (bands at 37 k-points) on 16 vCPUs (AMD EPYC).", "r²SCAN+SOC single point with band energies (56 atoms, 18 k-points, with a search for the band edges over many further k-points): 2.3 min on 16 vCPUs (AMD EPYC).", "Together these used 58 vCPU-minutes."]}}